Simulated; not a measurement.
{"formula": "Ti2NbNi2Zn2", "space_group": "R-3m", "property": "orbital make-up of the electronic states", "method": {"name": "r²SCAN, with Löwdin's projections of the states", "program": "our DFT code", "known_error": "In our tests on 61 crystals, our DFT code and VASP agreed within 0.05 eV on a centre and 1 point on a share nine times in ten, but another choice of orbitals often changes a share by 10 to 60% of itself, and typically moves a centre by 0.1 eV, or by 0.3 for an early metal's d and 0.7 for a metal's p."}, "notes": ["Our DFT code projects the states on free atoms' orbitals, made orthogonal by Löwdin's method, and our own script averages over energy, so counts and shares are approximate.", "A shell's centre is the mean energy of the middle 80% of its filled states, over all its element's atoms, and its marks are the means around their 10% and 90% points. Its count includes its share of the bonds, so a formally empty shell has one too.", "In our tests against measurement (in arXiv:1505.05245 and arXiv:2007.11150), r²SCAN put the d states of Zn and Cd 1.6 to 3.2 eV too high.", "Energies are from the Fermi level, and states are counted down to −12 eV, or −17 for Ti 3d, Nb 4d and Zn 3d. A shell may have gaps between its marks, so its centre is a mean and needn't be a level. Weight in a distant band can pull a mark far out, and the centre too.", "Densities of states are of both spins, and are converged to about 5%, except beside narrow peaks and in dips. Those at the Fermi level are averaged over about 0.1 eV, so beside a steep edge they take in its tail.", "The rest of the states lies in shells that aren't named, such as most elements' outer s, or in no orbital, as between the atoms. Most metals' empty p shells aren't projected on, so their neighbours' counts and shares take in part of that weight."], "structure": {"cell": {"a": 4.21, "c": 19.847}, "sites": [["Ti", "6c", 0, 0, 0.3977], ["Nb", "3a", 0, 0, 0], ["Ni", "6c", 0, 0, 0.2598], ["Zn", "6c", 0, 0, 0.1382]], "relaxed_in": "r²SCAN", "starting_structure": "a calculated one from the Alexandria database"}, "values": {"filled_shells": {"Ti 3d": {"electrons_per_atom": 3.0, "centre_eV": -1.8, "lower_mark_eV": -4.0, "upper_mark_eV": -0.3}, "Nb 4d": {"electrons_per_atom": 4.7, "centre_eV": -1.97, "lower_mark_eV": -4.1, "upper_mark_eV": -0.3}, "Ni 3d": {"electrons_per_atom": 8.8, "centre_eV": -2.38, "lower_mark_eV": -3.3, "upper_mark_eV": -1.2}, "Zn 3d": {"electrons_per_atom": 9.9, "centre_eV": -7.26, "lower_mark_eV": -7.5, "upper_mark_eV": -6.8}}, "states_at_the_fermi_level_per_eV_per_atom": 0.64, "mean_states_per_eV_per_atom_in_ranges_from_the_fermi_level": {"−1.5 to 0 eV": 0.88, "−0.3 to 0 eV": 0.66, "0 to 0.3 eV": 0.65, "0 to 1.5 eV": 0.62}, "shares_at_the_fermi_level_percent": {"Nb 4d": 32, "Ti 3d": 32, "Ni 3d": 20, "Zn 3d": 1, "the rest": 17}, "states_at_the_fermi_level_per_eV_per_atom_of_its_element": {"Ti 3d": 0.71, "Nb 4d": 1.42, "Ni 3d": 0.44, "Zn 3d": 0.013}}, "ground_state": {"method": "r²SCAN", "program": "our DFT code", "energy_above_hull_meV_per_atom": 120, "magnetic_order": "none"}, "notes_on_the_results": {"notes": ["Within 1.5 eV of the Fermi level the density of states, per eV and atom and averaged over about 0.1 eV, is highest (1.32) at −0.50 eV. It stays above half of that from −1.53 to −0.18 eV, which reaches beyond those 1.5 eV. Within 1.5 eV of the Fermi level it is lowest (0.39) at the upper end of that range."]}, "run_times": {"this_property": ["Our DFT code, r²SCAN single point with density of states (7 atoms, 10×10×10 k-mesh, 18×18×18 k-mesh for the density of states): 19 s on 16 vCPUs (AMD EPYC)."]}}